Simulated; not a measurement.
{"subject": "Diffusion of one Cl adatom on Co(0001)", "series": ["Adatoms on Co(0001), in which the adatom changes", "Cl adatoms on metals' close-packed faces, in which the substrate's metal changes"], "substrate": "The cell has Co₆₄ and one adatom, in 10.06 × 10.06 Å at 60°, and is 22.0 Å high. It was cut from the hcp crystal (a = 2.516 Å in RPBE, and r²SCAN+rVV10's c/a of 1.626), with close-packed rows along x, and its lowest 32 atoms are held. In RPBE the slab's moments of over 0.3 μB are all parallel. The clean slab was relaxed in each semilocal method, also from one random shake, which found nothing lower by over 0.02 eV. No other reconstruction was tried, whatever the real face does.", "method": {"RPBE": "Plane-wave PAW in the DFT code, with a cutoff of 420 eV (the middle of a smooth one), 3 × 3 k-points centred on Γ, Gaussian smearing of 0.15 eV extrapolated to zero, and a dipole correction. Spin is collinear, with a free moment. Each site and saddle is converged to 0.03 eV/Å on DFT's own forces, and each saddle's DFT curvature along its path is negative or nearly zero, unless a doubt says otherwise. Forces had an SCF tolerance of 1e-6 eV an atom, which is looser than the default. Each energy had the default, and the program's search for lower electronic states. In a magnetic slab that search keeps the order of the slab's moments.", "r²SCAN+rVV10": "Converged in the same way at its own lattice constant (-2.1%), with a cutoff of 510 eV. Its points began at RPBE's, and it had no search of its own for other sites or paths.", "search": "The learned potential PET-OMat-S v1.0.0, corrected to this case's 11 RPBE points, proposed the structures. From 6 unlike places it found 2 sites and traced 1 path between sites. Exchange with the surface's atoms isn't covered. Every energy here is DFT's, but which sites a saddle joins, and the stability of each point in other directions, rest on that corrected potential.", "left_out": "The energies have no zero-point or thermal part, and no spin–orbit coupling. The cell is neutral, and the surface has no defects but those named."}, "known_errors": ["Against 87 measured barriers on flat faces, mostly of metals, r²SCAN+rVV10's median error is 26% (0.08 eV), more often too high than too low, which misses our mark of 20%. Between cases that share an adatom or a substrate and differ by over 0.1 eV, it has the right order in 169 of 186 pairs, with a mean error of 47% of the mean difference. The measurements have errors too, and those of different laboratories sometimes differ severalfold. On the 67 that all three have, the median errors are 25% in r²SCAN+rVV10, 26% in PBEsol and 19% in RPBE.", "Against 26 measured adsorption energies of metal atoms, nearly all on metals, r²SCAN+rVV10's median error is 26% (0.53 eV; always guessing the measured median gives 15%), and it binds too strongly in 21. That misses our mark of 10%.", "A harder search from other starts, begun on another potential, was made for 24 random cases of this sort. It changed none of 31 barriers by over 0.03 eV, and 2 more had a value in only one of the searches. Rearranged structures are only met by chance, and it met one over 0.1 eV below the usual search's lowest in 1 of those cases. In one its lowest site was 1.6 eV (20%) higher.", "In 15 random cases on flat metals, two more layers with a finer k-mesh and more vacuum changed barriers by a mean of 0.01 eV (2% of their mean size) and at most 0.03 eV, and adsorption energies by a mean of 0.04 eV (1% or less of their mean size) and at most 0.14 eV. In 1 case the larger cell gave no barrier. In one more the two cells' lowest sites were unlike structures, 2.8 eV apart.", "In 11 random cases on flat metals, a wider cell changed barriers by a mean of 0.01 eV (3% of their mean size) and at most 0.07 eV, and adsorption energies by a mean of 0.04 eV (1% of their mean size) and at most 0.11 eV. In one more the two cells' lowest sites were unlike structures, 1.1 eV apart."], "meanings": "An adsorption energy is from the clean slab and the free atom, and is negative where the atom binds. A barrier for hopping is the highest saddle on the lowest route that was found from the adatom's lowest site to a copy of it, less that site's energy. A structure counts as rearranged, and not as a site, if an atom of the slab has left its place, or if the adatom lies over 2 Å below where it would touch the slab from above (by covalent radii).", "energies_eV": {"barrier for hopping, in the easiest direction": {"RPBE": 0.144, "r²SCAN+rVV10": 0.212}, "adsorption energy": {"RPBE": -3.276, "r²SCAN+rVV10": -3.992}}, "rates_per_second": {"about": "At 25, 100, 250 and 400 °C, for crossing one copy of that saddle from the site that its barrier counts from, by transition-state theory with no tunnelling or recrossing. Every method takes RPBE's prefactors, which treat the adatom alone, on a held slab, as a quantum harmonic oscillator. The prefactors haven't been checked against measurements, and an error of 0.1 eV in a barrier changes a rate 49-fold at 25 °C and 5.6-fold at 400 °C.", "hopping, in the easiest direction": {"prefactor": "2.9e12, 2.9e12, 2.9e12, 2.9e12 (from vibrations of 3.4, 3.4 and 6.5 THz at the site, and 3.9 and 6.7 THz across the saddle)", "note": "The barrier is under 3 kT from 400 °C in RPBE. The motion is then no longer by separate hops, and the rate is only a scale.", "RPBE": "1.1e10, 3.3e10, 1.2e11, 2.4e11", "r²SCAN+rVV10": "7.6e8, 4.0e9, 2.6e10, 7.5e10"}}, "routes_in_RPBE": {"barrier for hopping, in the easiest direction": "Routes of this height span the whole plane. On the corrected potential one of them has 2 moves, of 1.5 and 1.5 Å, and advances by (2.5, 0.0) Å."}, "sites_and_saddles_in_RPBE": {"lowest site": {"place": "an hcp hollow (above an atom of the second layer)", "nearest_neighbours_A": "3 Co at 2.38", "height_over_the_clean_slab's_outermost_atom_A": 1.91, "most_displaced_atom_of_the_slab": "Co, by 0.07 Å", "adatom's_Bader_charge_e": -0.54, "adatom's_Hirshfeld_moment_muB_along_the_top_layer's": 0.1, "change_in_the_work_function_eV": 0.04, "atoms_around_the_adatom_A": "Cl 0.00 0.00 0.00; Co -1.29 -0.75 -1.85; Co 0.00 1.49 -1.85; Co 1.29 -0.75 -1.85; Co -2.54 1.47 -1.92; Co 2.54 1.47 -1.92; Co 0.00 -2.94 -1.92; Co 0.00 0.00 -3.84"}, "saddle of the hop": {"energy_over_the_lowest_site_eV": 0.144, "place": "a bridge", "nearest_neighbours_A": "2 Co at 2.33", "height_over_the_clean_slab's_outermost_atom_A": 1.99, "most_displaced_atom_of_the_slab": "Co, by 0.07 Å", "adatom's_Bader_charge_e": -0.54, "adatom's_Hirshfeld_moment_muB_along_the_top_layer's": 0.09, "change_in_the_work_function_eV": 0.1, "adatom's_rough_share_of_the_motion_along_the_path": 0.95, "atoms_around_the_adatom_A": "Cl 0.00 0.00 0.00; Co -0.61 -1.14 -1.93; Co 0.68 1.10 -1.93; Co -1.86 1.07 -1.98; Co 1.95 -1.12 -1.98; Co -0.59 3.27 -2.01; Co -3.13 -1.12 -2.01; Co 3.20 1.07 -2.00; Co 0.67 -3.31 -2.00; Co 0.66 -0.38 -3.93"}, "other site 1": {"energy_over_the_lowest_site_eV": 0.034, "place": "an fcc hollow (above no atom of the second layer)", "nearest_neighbours_A": "3 Co at 2.38", "height_over_the_clean_slab's_outermost_atom_A": 1.92, "most_displaced_atom_of_the_slab": "Co, by 0.06 Å", "adatom's_Bader_charge_e": -0.54, "adatom's_Hirshfeld_moment_muB_along_the_top_layer's": 0.09, "change_in_the_work_function_eV": 0.03, "atoms_around_the_adatom_A": "Cl 0.00 0.00 0.00; Co 0.00 -1.48 -1.87; Co 1.28 0.74 -1.87; Co -1.28 0.74 -1.87; Co 2.55 -1.47 -1.94; Co -2.55 -1.47 -1.94; Co 0.00 2.94 -1.94; Co 1.25 -0.72 -3.86; Co -1.25 -0.72 -3.86; Co 0.00 1.45 -3.86"}}, "clean_surface": {"work_function_eV": {"RPBE": 4.75, "r²SCAN+rVV10": 5.11}, "top_layer's_d_band_centre_from_the_Fermi_level_eV": {"RPBE": {"Co": -1.36}}, "largest_Hirshfeld_moment_of_an_atom_muB": {"RPBE": 1.77, "r²SCAN+rVV10": 1.87}}, "free_atom": {"moment_muB": {"RPBE": 1.0, "r²SCAN+rVV10": 1.0}}, "run_times": ["r²SCAN+rVV10 relaxation of a bulk metal in the DFT code (2 atoms): 14 s on 8 vCPUs (AMD EPYC).", "r²SCAN+rVV10 relaxation of a clean slab (64 atoms): 1,000 s on 16 vCPUs (AMD EPYC).", "RPBE relaxation of a bulk metal in the DFT code (2 atoms): 13 s on 8 vCPUs (AMD EPYC).", "RPBE relaxation of a clean slab, 2 runs (64 atoms): 28 to 134 s each on 16 vCPUs (AMD EPYC).", "search for sites and paths on the learned potential PET-OMat-S v1.0.0 (65 atoms): 52 s on 8 vCPUs (AMD EPYC).", "RPBE single points that steer the search in the DFT code, 3 runs (65 atoms): 37 to 108 s each on 16 vCPUs (AMD EPYC, Intel Xeon).", "search for sites and paths on the learned potential PET-OMat-S v1.0.0, corrected to the DFT points so far, 2 runs (65 atoms): 92 to 119 s each on 8 vCPUs (AMD EPYC).", "RPBE points that settle a minimum, and its search for lower states, in the DFT code, 2 runs (65 atoms): 188 to 191 s each on 16 vCPUs (AMD EPYC, Intel Xeon).", "RPBE points that settle a saddle, and its search for lower states, in the DFT code (65 atoms): 279 s on 16 vCPUs (Intel Xeon).", "RPBE single point of a clean slab, with the search for lower states, in the DFT code (64 atoms): 142 s on 16 vCPUs (AMD EPYC).", "RPBE states of a free atom in the DFT code (1 atoms): 31 s on 8 vCPUs (AMD EPYC).", "RPBE single points for the adatom's vibrations in the DFT code, 2 runs (65 atoms): 213 to 608 s each on 16 vCPUs (AMD EPYC, Intel Xeon).", "r²SCAN+rVV10 single point of a clean slab, with the search for lower states, in the DFT code (64 atoms): 250 s on 16 vCPUs (AMD EPYC).", "r²SCAN+rVV10 states of a free atom in the DFT code (1 atoms): 708 s on 8 vCPUs (Intel Xeon).", "r²SCAN+rVV10 points that settle a minimum, and its search for lower states, in the DFT code, 2 runs (65 atoms): 489 to 568 s each on 16 vCPUs (Intel Xeon).", "r²SCAN+rVV10 points that settle a saddle, and its search for lower states, in the DFT code (65 atoms): 563 s on 16 vCPUs (Intel Xeon)."]}